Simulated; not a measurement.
{"formula": "RbAcMnSe3", "space_group": "P2_1/m", "property": "Bader charges", "method": {"name": "r²SCAN+rVV10, with Bader's analysis of the density", "program": "our DFT code", "known_error": "In our tests on over 100 crystals, our DFT code's and VASP's mean charges of an element differed by 0.01 e in the median, and by about 0.3 e at most, in perchlorates, where our DFT code's match a calculation with all the electrons."}, "notes": ["Sites are numbered by element in the order of the structure's list, and are given only where an element's atoms differ by 0.05 e or more.", "A Bader charge is not an oxidation state: in a salt it's usually smaller, and in an alloy it also counts how the atoms share the space.", "Our own script averages the atoms' charges, and gives any maximum of the density on a bond between two like atoms of a non-metal or metalloid to those atoms.", "The values leave out spin–orbit coupling.", "The remaining notes are on the crystal's structure and ground state.", "Without a U, the gap in r²SCAN+rVV10 of a compound with moments on an open d shell can be several times too narrow.", "r²SCAN+rVV10 can choose the wrong magnetic order, or give one to a crystal that really has none."], "structure": {"cell": {"a": 9.607, "b": 4.436, "c": 9.857, "beta": 102.46}, "sites": [["Rb", "2e", 0.1815, 0.25, 0.2181], ["Mn", "2e", 0.0781, 0.25, 0.5943], ["Ac", "2e", 0.6614, 0.25, 0.1562], ["Se", "2e", 0.1133, 0.25, 0.8506], ["Se", "2e", 0.5587, 0.25, 0.8389], ["Se", "2e", 0.8181, 0.25, 0.4823]], "relaxed_in": "r²SCAN+rVV10", "starting_structure": "a calculated one from the Alexandria database"}, "values": {"mean_charges_e": {"Rb": 0.82, "Mn": 1.02, "Ac": 2.0, "Se": -1.28}, "charges_of_unlike_sites_e": {"Se1": -1.28, "Se2": -1.36, "Se3": -1.19}, "mean_basin_volumes_Å3": {"Rb": 28.9, "Mn": 14.9, "Ac": 26.1, "Se": 41.4}}, "ground_state": {"method": "r²SCAN+rVV10", "program": "our DFT code", "energy_above_hull_meV_per_atom": 65, "magnetic_order": "antiferromagnetic"}, "notes_on_the_results": {"notes": ["The basins leave out 5% of the cell, where the density is under 0.001 electrons per bohr³."]}, "run_times": {"this_property": ["Our DFT code, r²SCAN+rVV10 single point with Bader charges (12 atoms, 90 k-points, spin-polarised): 93 s on 16 vCPUs (Intel Xeon)."]}}